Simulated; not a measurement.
{"formula": "GaP", "crystal": "GaP", "space_group": "F-43m", "property": "how much a point defect lowers the lattice thermal conductivity", "of": {"defect": "Mg between the atoms", "charge": 2, "unpaired_electrons": 0, "masses_amu": {"Mg": 24.3}, "1e20_per_cm3_as_percent_of_the_atoms": 0.2}, "series": ["Defects between the atoms in GaP, at a charge of +2, as scatterers of heat", "Mg between the atoms in GaP, at each charge, as a scatterer of heat", "Mg between the atoms in different crystals, at a charge of +2, as a scatterer of heat"], "method": {"programs": "VASP 6.6.1 for the forces, phono3py 4.13 for three-phonon scattering and the Boltzmann equation, FourPhonon 1.3 for four-phonon scattering, and our own scripts for the sum over the three lowest branches, isotope scattering (by Tamura's formula), relaxations, force constants and T-matrix", "steps": ["The defect's spin and starting structure were taken from a separate search of ours in VASP, among several structures. By that search's energies in r²SCAN, set against HSE06's band edges, this is its stable charge for Fermi levels from 0 to 1.58 eV above the valence-band top, in a gap of 2.26 eV.", "It was relaxed in r²SCAN in supercells of 64 and 216 sites, and from r²SCAN's structure in HSE06 and in PBEsol in 64, each at that method's own lattice constants, in a uniform background charge. Since one k-point can distort a defect in the small supercell, r²SCAN relaxed it there with 4 symmetric ones, and the force that one alone then leaves was taken out of the other two methods' relaxations. Its distances and stretching constants are given for the large supercell in r²SCAN, and for the small one in the other two.", "In each of those, force constants were calculated for the guest and its first neighbours, and for any far-moved or spin-bearing atoms and their neighbours, by moves of ±0.02 Å, with symmetry used for equivalent atoms. HSE06 and PBEsol take the change from the small supercell to the large one from r²SCAN. Further out, to about 11 Å, the change in the force constants comes from the defect's strain and the pure crystal's third-order constants.", "Each phonon's rate of scattering is the T-matrix's, which holds to all orders for one defect in an endless crystal (after Mingo and others, 2010). It's averaged over the defect's orientations, multiplied by the concentration, and added to the phonon's other rates. A rate that is given for a frequency is a weighted mean over the phonons within about 12% of it, each scaled to it as the fourth power (or within about 20% and as the square, for the pure crystal's). So near a sharp resonance it can be far from the rate at that very frequency. Mass and bonds interfere, so their separate parts don't add up to the whole. A resonance here is a frequency at which one scattering channel's phase shift rises through an odd multiple of π/2, where that channel scatters as strongly as it can. It may be sharp or very broad, and is counted only if the shift goes on by at least 0.1π before it falls back. The shifts are found with the crystal's spectrum smoothed over about 0.2% of its highest frequency, so a resonance that needs a sharper feature of that spectrum, such as a flat band's edge, isn't counted. In 200 tests on coarser grids of frequencies and wavevectors, 96% gave the same result within 3%. In the others the lowest resonance moved by up to 60%, or was found on only one grid.", "The pure crystal was relaxed in each method, at 0 K and with no thermal expansion. HSE06's was relaxed in r²SCAN with the hybrid's change in the forces and stress added, as found in a supercell of 64 atoms.", "Its harmonic force constants come from moving each atom by ±0.02 Å, in r²SCAN in a supercell of 216 atoms. HSE06's and PBEsol's are those, plus the method's own difference from r²SCAN in 64 atoms. Each supercell has one k-point, away from Γ, and a cutoff of 420 eV. The host's Ga has its d shell in the PAW core. The dipoles' long-range part has VASP's Born charges in PBEsol, and the electronic permittivity in r²SCAN from our DFT code. It's multiplied by 1.02 in HSE06 and 0.89 in PBEsol, as fitted to their distant force constants.", "Its third- and fourth-order constants were fitted to the forces in small, randomly shaken supercells, in r²SCAN and in PBEsol. HSE06 has no fit of its own. It takes r²SCAN's, with the third order multiplied by 1.01, the ratio of the two methods' cubic forces in one shaken supercell.", "The conductivity is the lattice's alone, with three-phonon, four-phonon and natural isotope scattering, and is a mean over directions unless one is named. Relaxation times were summed over a mesh of 29,791 wavevectors, except in the three lowest branches, which our own script summed over 6,000 distinct ones that crowd towards Γ. There the three- and four-phonon rates are interpolated, with the three-phonon ones near Γ calculated on meshes two and four times as fine. For longer waves than were calculated, both are taken to fall as the square of the frequency. What the full solution of the Boltzmann equation adds to the relaxation times' result was taken from a mesh of 9,261 wavevectors, and the tunnelling between branches was added."], "known_error": "This method missed our pass mark against measurements at 300 K. For 11 impurities that give few free carriers, r²SCAN's added thermal resistivity is typically off by a factor of 1.6, either way, where the mark was 1.5. The worst three are off by 2.5 to 3, and the conductivity itself typically by 22%. Of 21 pairs of their samples that differ clearly, 15 are in the right order. A twelfth impurity gave no result. No interstitial is in that check. It's much worse for dopants that give free carriers. For five in Si, 3C-SiC and GaN, the measured added resistivity is typically four times r²SCAN's, and can be far more, probably because the carriers' own scattering is left out. So these values aren't those of a crystal with that many free carriers. The change in the force constants is cut off beyond the nearest atoms, in every method alike. Against r²SCAN's own forces for a frozen sound wave, on ten dopants, that put the bonds' part of the scattering off by about 10% in the middle of the acoustic band, and by a typical factor of 1.5 (2.7 at worst) at the lowest frequencies tested, either way. Against published calculations of 12 defects, r²SCAN's added resistivity is within 40% for nine. For three shallow dopants it's about two to four times smaller than theirs, which we haven't explained."}, "results": {"r²SCAN": {"mean_conductivity_at_300_K_without_free_carriers_W_per_m_K": {"pure": 103, "1e17 per cm³": 103, "1e18 per cm³": 101, "1e19 per cm³": 92.5, "1e20 per cm³": 58.8, "1e21 per cm³": 26.6}, "defects_per_cm3_that_lower_it_by": {"a tenth": 1e+19, "half": 1.5e+20}, "with_1e20_defects_per_cm3": {"fall_at_300_K_percent": 43, "added_thermal_resistivity_at_300_K_m_K_per_kW": 7.3, "conductivity_at_300_K_with_part_of_the_scattering_W_per_m_K": {"the change of the bonds alone, as if the guest had no mass": 63.5}, "other_conductivities_W_per_m_K": {"at 200 K": {"pure": 173, "with_defects": 86.5}, "at 400 K": {"pure": 71.1, "with_defects": 45.1}, "at 600 K": {"pure": 42.1, "with_defects": 30.7}, "with boundaries that limit free paths to 20 nm, at 300 K": {"pure": 8.03, "with_defects": 6.08}, "with boundaries that limit free paths to 100 nm, at 300 K": {"pure": 22.3, "with_defects": 13.8}, "with boundaries that limit free paths to 1000 nm, at 300 K": {"pure": 58.9, "with_defects": 32.4}}, "below_which_half_of_the_heat_is_carried_by_relaxation_times_at_300_K": {"frequency_THz": {"pure": 2.1}, "free_path_nm": {"pure": 770}}, "mean_scattering_rates_of_phonons_at_300_K_per_ns": {"0.5 THz": {"by_the_defects": 0.0036, "by_their_bonds_alone": 0.0025, "in_the_pure_crystal": 0.77}, "1 THz": {"by_the_defects": 0.078, "by_their_bonds_alone": 0.053, "in_the_pure_crystal": 5.0}, "1.5 THz": {"by_the_defects": 0.64, "by_their_bonds_alone": 0.43, "in_the_pure_crystal": 3.6}, "2 THz": {"by_the_defects": 4.0, "by_their_bonds_alone": 2.7, "in_the_pure_crystal": 3.9}, "3 THz": {"by_the_defects": 61, "by_their_bonds_alone": 58, "in_the_pure_crystal": 28}, "4 THz": {"by_the_defects": 70, "by_their_bonds_alone": 68, "in_the_pure_crystal": 160}}}, "lowest_resonance": "none up to 4.2 THz, below which over 90% of the pure crystal's heat is carried", "the_guest's_neighbours": [{"to": "4 P", "distance_Å": 2.44, "stretching_constant_eV_per_Å2": 5.2}, {"to": "6 Ga", "distance_Å": 2.87, "stretching_constant_eV_per_Å2": 2.1}], "principal_stiffnesses_against_moving_that_atom_alone_eV_per_Å2": {"Mg": [9.0, 9.0, 9.0]}}, "HSE06": {"mean_conductivity_at_300_K_without_free_carriers_W_per_m_K": {"pure": 113, "1e17 per cm³": 113, "1e18 per cm³": 112, "1e19 per cm³": 101, "1e20 per cm³": 62.9, "1e21 per cm³": 28.3}, "defects_per_cm3_that_lower_it_by": {"a tenth": 9.2e+18, "half": 1.4e+20}, "with_1e20_defects_per_cm3": {"fall_at_300_K_percent": 44, "added_thermal_resistivity_at_300_K_m_K_per_kW": 7.1, "conductivity_at_300_K_with_part_of_the_scattering_W_per_m_K": {"the change of the bonds alone, as if the guest had no mass": 68.1}, "other_conductivities_W_per_m_K": {"at 200 K": {"pure": 189, "with_defects": 92.3}, "at 400 K": {"pure": 78.3, "with_defects": 48.4}, "at 600 K": {"pure": 46.7, "with_defects": 33.2}, "with boundaries that limit free paths to 20 nm, at 300 K": {"pure": 8.41, "with_defects": 6.28}, "with boundaries that limit free paths to 100 nm, at 300 K": {"pure": 23.6, "with_defects": 14.2}, "with boundaries that limit free paths to 1000 nm, at 300 K": {"pure": 63.2, "with_defects": 33.7}}, "below_which_half_of_the_heat_is_carried_by_relaxation_times_at_300_K": {"frequency_THz": {"pure": 2.1}, "free_path_nm": {"pure": 840}}, "mean_scattering_rates_of_phonons_at_300_K_per_ns": {"0.5 THz": {"by_the_defects": 0.0034, "by_their_bonds_alone": 0.0022, "in_the_pure_crystal": 0.75}, "1 THz": {"by_the_defects": 0.073, "by_their_bonds_alone": 0.049, "in_the_pure_crystal": 4.4}, "1.5 THz": {"by_the_defects": 0.61, "by_their_bonds_alone": 0.41, "in_the_pure_crystal": 3.4}, "2 THz": {"by_the_defects": 3.8, "by_their_bonds_alone": 2.5, "in_the_pure_crystal": 3.5}, "3 THz": {"by_the_defects": 60, "by_their_bonds_alone": 57, "in_the_pure_crystal": 24}, "4 THz": {"by_the_defects": 74, "by_their_bonds_alone": 73, "in_the_pure_crystal": 120}}}, "lowest_resonance": "none up to 4.2 THz, below which over 90% of the pure crystal's heat is carried", "the_guest's_neighbours": [{"to": "4 P", "distance_Å": 2.43, "stretching_constant_eV_per_Å2": 5.3}, {"to": "6 Ga", "distance_Å": 2.85, "stretching_constant_eV_per_Å2": 2.3}], "principal_stiffnesses_against_moving_that_atom_alone_eV_per_Å2": {"Mg": [9.1, 9.1, 9.1]}}, "PBEsol": {"mean_conductivity_at_300_K_without_free_carriers_W_per_m_K": {"pure": 98.3, "1e17 per cm³": 98.2, "1e18 per cm³": 97.1, "1e19 per cm³": 87.9, "1e20 per cm³": 55.3, "1e21 per cm³": 25.9}, "defects_per_cm3_that_lower_it_by": {"a tenth": 9.3e+18, "half": 1.5e+20}, "with_1e20_defects_per_cm3": {"fall_at_300_K_percent": 44, "added_thermal_resistivity_at_300_K_m_K_per_kW": 7.9, "conductivity_at_300_K_with_part_of_the_scattering_W_per_m_K": {"the change of the bonds alone, as if the guest had no mass": 60.1}, "other_conductivities_W_per_m_K": {"at 200 K": {"pure": 168, "with_defects": 82.5}, "at 400 K": {"pure": 66.4, "with_defects": 42.0}, "at 600 K": {"pure": 38.3, "with_defects": 28.0}, "with boundaries that limit free paths to 20 nm, at 300 K": {"pure": 8.13, "with_defects": 6.03}, "with boundaries that limit free paths to 100 nm, at 300 K": {"pure": 22.0, "with_defects": 13.2}, "with boundaries that limit free paths to 1000 nm, at 300 K": {"pure": 56.3, "with_defects": 30.1}}, "below_which_half_of_the_heat_is_carried_by_relaxation_times_at_300_K": {"frequency_THz": {"pure": 2.0}, "free_path_nm": {"pure": 760}}, "mean_scattering_rates_of_phonons_at_300_K_per_ns": {"0.5 THz": {"by_the_defects": 0.0047, "by_their_bonds_alone": 0.0032, "in_the_pure_crystal": 0.88}, "1 THz": {"by_the_defects": 0.11, "by_their_bonds_alone": 0.072, "in_the_pure_crystal": 3.4}, "1.5 THz": {"by_the_defects": 0.95, "by_their_bonds_alone": 0.63, "in_the_pure_crystal": 3.5}, "2 THz": {"by_the_defects": 7.6, "by_their_bonds_alone": 5.4, "in_the_pure_crystal": 5.6}, "3 THz": {"by_the_defects": 73, "by_their_bonds_alone": 72, "in_the_pure_crystal": 32}, "4 THz": {"by_the_defects": 88, "by_their_bonds_alone": 88, "in_the_pure_crystal": 110}}}, "lowest_resonance": "none up to 4 THz, below which over 90% of the pure crystal's heat is carried", "the_guest's_neighbours": [{"to": "4 P", "distance_Å": 2.44, "stretching_constant_eV_per_Å2": 5.0}, {"to": "6 Ga", "distance_Å": 2.86, "stretching_constant_eV_per_Å2": 2.2}], "principal_stiffnesses_against_moving_that_atom_alone_eV_per_Å2": {"Mg": [8.6, 8.6, 8.6]}}}, "agreement": "At 300 K, 1e20 of these defects per cm³ lower the mean conductivity by 43% in r²SCAN, 44% in HSE06 and 44% in PBEsol. So the methods agree closely on the added resistivity, whose largest value is 1.12 times the smallest. None of them has a resonance in the range that was searched.", "structure": {"host": {"cell_in_Å": {"r²SCAN": {"a": 5.467}, "HSE06": {"a": 5.463}, "PBEsol": {"a": 5.474}}, "sites_in_r²SCAN": [["Ga", "4a", 0.0, 0.0, 0.0], ["P", "4c", 0.25, 0.25, 0.25]], "starting_structure": "a measured one from the Crystallography Open Database"}, "the_guest's_place_in_r²SCAN_as_fractions_of_the_cell": [0.0, 0.0, 0.5], "nearby_atoms_in_r²SCAN_in_Å_from_the_guest_with_x_along_a_and_y_in_the_plane_of_a_and_b": [["Mg", 0.0, 0.0, 0.0], ["P", -1.41, 1.41, 1.41], ["P", 1.41, -1.41, 1.41], ["P", -1.41, -1.41, -1.41], ["P", 1.41, 1.41, -1.41], ["Ga", 0.0, 0.0, 2.87], ["Ga", -2.87, 0.0, 0.0], ["Ga", 0.0, 2.87, 0.0], ["Ga", 0.0, -2.87, 0.0], ["Ga", 2.87, 0.0, 0.0], ["Ga", 0.0, 0.0, -2.87]]}, "notes": {"on all the methods": ["These values are for this defect alone, spread at random, with no clusters or precipitates. The higher concentrations may be far more than the crystal can dissolve.", "A charged defect comes with free carriers or with other defects that balance its charge, and their own scattering is left out, as is any heat that carriers conduct. For a shallow dopant, the free carriers can scatter more than the dopant does.", "The charge's pull on the ions is included only within the supercell. In 16 tests in r²SCAN, carrying it on to 11 Å by Coulomb's law typically raised the added resistivity by about 10% (from −4 to +21%), so it's probably a little low here, unless other charges screen that pull. The rates at the lowest frequencies typically rose by half, and at most nearly threefold, while some others fell. In 56 more tests it moved the lowest resonance by over 10% in about a tenth, and at most by a factor of two.", "Spin–orbit coupling is left out.", "In r²SCAN, the added resistivity at 1e20 per cm³ changes by under 0.1% without the finest mesh of wavevectors, by relaxation times.", "The pure crystal's own force constants and scattering rates were calculated once beforehand, in 113 core-hours, which the runs below leave out.", "VASP prints its BRMIX warning once in a charged cell's first, rough run, since that starts from neutral atoms' density. That one is harmless."]}, "run_times": ["r²SCAN relaxation in VASP, 2 runs (65 to 217 atoms): 278 to 975 s each on 32 vCPUs (AMD EPYC, Intel Xeon).", "r²SCAN relaxation in VASP (65 atoms): 68 s on 16 vCPUs (AMD EPYC).", "r²SCAN force constants in VASP (65 atoms): 673 s on 16 vCPUs (AMD EPYC).", "the change in the force constants, and the supercell's stability, 4 runs: 1 to 2 s each on 4 vCPUs (AMD EPYC, Intel Xeon).", "r²SCAN force constants in VASP, 3 runs (217 atoms): 1,107 to 1,581 s each on 32 vCPUs (AMD EPYC, Intel Xeon).", "the T-matrix, and the Boltzmann equation in phono3py, 3 runs: 265 to 451 s each on 16 vCPUs (AMD EPYC, Intel Xeon).", "the scattering's phase shifts, for any resonances, 3 runs: 90 to 103 s each on 16 vCPUs (Intel Xeon).", "HSE06 relaxation in VASP (65 atoms): 252 s on 16 vCPUs (AMD EPYC).", "HSE06 force constants in VASP (65 atoms): 1,730 s on 16 vCPUs (Intel Xeon).", "PBEsol relaxation in VASP (65 atoms): 50 s on 16 vCPUs (AMD EPYC).", "PBEsol force constants in VASP (65 atoms): 286 s on 16 vCPUs (Intel Xeon)."]}